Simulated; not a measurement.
{"formula": "Zr4TaFe5", "space_group": "P4/mmm", "property": "altermagnetism and spin splitting", "method": {"name": "r²SCAN", "program": "dft", "known_error": "Its classing of a given order agreed with a second analysis for all 137 antiferromagnets in our tests, so it is as sure as the calculated order and structure."}, "notes": ["In the calculated order, spins are parallel out to 2.90 Å, and opposed in half of the Fe1–Fe1 pairs at 3.14 Å and in half of the Fe2–Fe2 pairs at 3.14 Å. An element's sites are numbered as they come in the structure. The real crystal's pattern can be another.", "The values leave out spin–orbit coupling.", "The remaining notes are on the crystal's structure and ground state.", "r²SCAN puts the magnetic metals Cr, Fe and Co too low in energy beside many of their compounds, so one that has been made can seem unstable, most of all where that element is among its competing phases.", "r²SCAN can give a metal moments that are too large, or that the real one lacks, and can choose the wrong order."], "caution": "The crystal's structure or ground state is in some doubt; see the notes after the results.", "values": {"is_altermagnet": false, "largest_spin_moment_within_a_sphere_μB": 1.5}, "structure": {"cell": {"a": 3.14, "c": 15.961}, "sites": [["Zr", "2g", 0, 0, 0.1978], ["Zr", "2g", 0, 0, 0.3991], ["Ta", "1a", 0, 0, 0], ["Fe", "1d", 0.5, 0.5, 0.5], ["Fe", "2h", 0.5, 0.5, 0.091], ["Fe", "2h", 0.5, 0.5, 0.2969]], "relaxed_in": "r²SCAN", "starting_structure": "a guess, made by putting other elements into a known structure and scaling its cell"}, "ground_state": {"method": "r²SCAN", "program": "dft", "energy_above_hull_meV_per_atom": 120, "magnetic_order": "antiferromagnetic"}, "notes_on_the_results": {"notes": ["It isn't an altermagnet, since a translation takes one spin's atoms to the other's, which makes the two spins' bands the same at every k-point. None of the orders that were searched is one.", "The remaining notes are on the crystal's structure and ground state.", "In its magnetic order, a distortion strains the crystal by up to 1.0%, which is averaged out in the structure that is given."]}}